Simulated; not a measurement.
{"material": "AlN with In on 8.33% of the cation sites, with the dopants filling adjacent basal planes in turn, stress-free", "series": ["AlN with 4 In on cation sites, in a cell of 48 formula units, stress-free: the dopants' arrangement changes", "AlN with 4 X on cation sites, in a cell of 48 formula units, with the dopants filling adjacent basal planes in turn, stress-free: the element X changes", "AlN with n In on cation sites, in a cell of 48 formula units, with the dopants filling adjacent basal planes in turn, stress-free: the number n changes"], "method": "Plane-wave PAW DFT in our DFT code, with static nuclei, in a neutral periodic cell of 48 formula units, Al44In4N48. Structures were searched with the learned potential PET-MAD, which also proposed the steps, and relaxed on r²SCAN+rVV10's forces at the k-point (¼, ¼, ¼). Values in r²SCAN, PBEsol and LDA are each relaxed again in that functional, on its own lattice, and HSE06's are single points on the r²SCAN+rVV10 structures. Energies, gaps and charges are taken on four k-points that include Γ, after a search for lower electronic states, which also tries spin in the main method, and in the others if the gap is narrow. A gap is between the last filled and the first empty level there, a defect's included. The smooth cutoff is centred at 570 eV, or 510 eV in HSE06. The cell's size and c/a are free, and it keeps its hexagonal shape. Coordinations are Hoppe's effective ones, with their weighted bond lengths. The dopants' and vacancies' sites aren't searched again in the reversed state, so it can differ in energy. Uniform reversal is a climbing elastic band on which the columns of atoms along c are held in step. The atoms are otherwise free. A barrier is its top over the starting state. That top wasn't tested for a second unstable direction, so a lower way may lie beside it. The polarisation is half the charge that a reversal moves along c, by Berry phases. Those phases, and the images' and the reversed state's energies, are at (¼, ¼, ¼). The steepest slope is the field along c at which the band's own path would run downhill throughout. Nothing is relaxed in a field, so it only estimates the intrinsic coercive field. Real films switch by nuclei and moving walls, at lower fields. The free path holds no atoms, and its barrier depends on the cell's size. It was searched with PET-MAD, on which its way between the saddles rests. The other methods have only the saddle that is highest in the main one.", "known_errors": ["The checks against measurements give mean differences, for r²SCAN+rVV10 unless another method is named. Our marks were set beforehand. A value's is in brackets, and changes between compositions or stresses have to be within 50% of their size, with 80% going the right way.", "The polarisation, against the remanent one of AlScN, AlBN, AlYN, AlGdN, GaScN and ZnMgO films: 7% off on 15 values (mark 10%); the changes are 37% off; 6 of 6 go the right way. This met our marks.", "The steepest slope of a uniform reversal's energy against its polarisation, in stress-free cells, against alloy films' coercive fields: 4.0 times as large on 9 values (mark 50%). This missed our marks. In clamped AlScN it's 6 times. Films switch by nuclei and moving walls.", "That slope's relative changes, against those of coercive fields: the changes are 39% off; 12 of 14 go the right way. This met our marks.", "Barriers have no measured values. Other dopants weren't checked, nor the effects of vacancies.", "VASP's r²SCAN+rVV10 differs by 1% on 6 barriers (of 228 meV per formula unit on average).", "In undoped crystals, on 24 barriers (of 409 meV per formula unit on average), the differences from the RPA are 3% for r²SCAN+rVV10, 4% for r²SCAN, 8% for PBEsol, 4% for LDA and 2% for HSE06.", "The free path is searched twice, the second time harder, and the lower sound one is kept. ", "Our DFT code warns that the Berry phases' mesh is coarse, but 2×2×4 k-points changed 7 polarisations by 0.2% at most.", "Another quasi-random arrangement of the dopants changed 12 uniform barriers by 4% on average, and 19 meV per formula unit at most."], "starting_state": {"r²SCAN+rVV10": {"a_A": 3.137, "c_A": 5.045, "c_over_a": 1.608, "mean_u": 0.3803, "least_and_most_buckling_of_a_column_A": [0.5, 0.65], "volume_per_cation_site_A3": 21.5, "by_element": {"Al": {"coordination": 4.0, "bond_A": 1.897, "bader_charge_e": 2.5}, "In": {"coordination": 4.0, "bond_A": 2.09, "bader_charge_e": 1.55}, "N": {"coordination": 3.9, "bond_A": 1.905, "bader_charge_e": -2.42}}}, "gap_eV": {"r²SCAN+rVV10": 3.72, "HSE06": 4.52}}, "uniform_reversal": {"by the layered hexagonal structure": {"motion": "Each buckled layer flattens, and buckles the other way.", "barrier_meV_per_formula_unit": {"r²SCAN+rVV10": 273.3, "r²SCAN": 282.8, "PBEsol": 239.9, "LDA": 241.7, "HSE06": 271.8}, "polarisation_uC_per_cm2": {"r²SCAN+rVV10": 133.3, "r²SCAN": 133.0, "PBEsol": 132.3, "LDA": 134.6}, "steepest_slope_as_a_field_there_and_back_MV_per_cm": {"r²SCAN+rVV10": [34.1, 34.1], "r²SCAN": [34.8, 34.8], "PBEsol": [30.2, 30.3], "LDA": [31.0, 31.0]}, "reversed_state's_energy_meV_per_formula_unit": {"r²SCAN+rVV10": 0.0, "r²SCAN": 0.0, "PBEsol": 0.0, "LDA": 0.0}, "r²SCAN+rVV10": {"anions'_mean_travel_against_the_cations_A": 1.208, "effective_charge_of_an_anion_over_that_travel_e": -2.96, "images": {"charge_switched_uC_per_cm2": [0.0, 8.3, 19.4, 35.9, 59.8, 92.0, 134.1, 175.3, 207.2, 230.7, 247.3, 258.4, 266.7], "energy_meV_per_formula_unit": [0.0, 20.1, 69.6, 141.6, 217.9, 266.5, 273.7, 266.1, 217.2, 141.7, 69.6, 20.1, 0.0], "largest_force_left_eV_per_A": 0.05}}, "top": {"r²SCAN+rVV10": {"a_A": 3.327, "c_A": 4.232, "c_over_a": 1.272, "mean_u": 0.5006, "least_and_most_buckling_of_a_column_A": [0.0, 0.0], "volume_per_cation_site_A3": 20.28, "by_element": {"Al": {"coordination": 4.6, "bond_A": 1.952, "bader_charge_e": 2.52}, "In": {"coordination": 4.7, "bond_A": 2.102, "bader_charge_e": 1.68}, "N": {"coordination": 4.5, "bond_A": 1.961, "bader_charge_e": -2.45}}}, "gap_eV": {"r²SCAN+rVV10": 3.28, "HSE06": 4.06}}}}, "lowest_free_path_found": {"search": "PET-MAD relaxed 10 paths, towards 1 reversed state. The one that was kept, by its r²SCAN+rVV10 top, began as the route by the layered hexagonal structure, taken by single columns. It has 19 high summits in PET-MAD, of which r²SCAN+rVV10 refined 1.", "barrier_meV_per_formula_unit": {"r²SCAN+rVV10": 96.7, "r²SCAN": 92.9, "PBEsol": 93.5, "LDA": 97.6, "HSE06": 93.0}, "r²SCAN+rVV10": {"barrier_eV_per_cell": 4.64, "barrier_over_the_lowest_uniform_one": 0.35, "columns_at_the_top": {"under a fifth of the way": 7, "on their way": 1, "over four fifths of the way": 16}}, "top": {"r²SCAN+rVV10": {"a_A": 3.149, "c_A": 5.106, "c_over_a": 1.621, "mean_u": 0.5452, "least_and_most_buckling_of_a_column_A": [-0.66, 0.69], "volume_per_cation_site_A3": 21.93, "by_element": {"Al": {"coordination": 3.9, "bond_A": 1.892, "bader_charge_e": 2.5}, "In": {"coordination": 3.9, "bond_A": 2.084, "bader_charge_e": 1.56}, "N": {"coordination": 3.9, "bond_A": 1.9, "bader_charge_e": -2.42}}}, "gap_eV": {"r²SCAN+rVV10": 3.55, "HSE06": 4.32}}}, "changes": {"from": "AlN with In on 8.33% of the cation sites, stress-free", "the barrier to uniform reversal by the layered hexagonal structure, in meV per formula unit": {"r²SCAN+rVV10": 6.9, "r²SCAN": 6.7, "PBEsol": 6.2, "LDA": 5.9, "HSE06": 6.1, "methods_agree_on_the_sign": "yes"}, "the barrier on the lowest free path found, in meV per formula unit": {"r²SCAN+rVV10": 3.9, "r²SCAN": 4.2, "PBEsol": 2.7, "LDA": 2.9, "HSE06": 4.1, "methods_agree_on_the_sign": "yes"}, "the polarisation that reverses by the layered hexagonal structure, in μC/cm²": {"r²SCAN+rVV10": 0.8, "r²SCAN": 0.7, "PBEsol": 0.6, "LDA": 0.7, "methods_agree_on_the_sign": "yes"}}, "r²SCAN+rVV10_structure_at_the_top_by_the_layered_hexagonal_structure": {"cell_A": [[9.981, 0.0, 0.0], [0.0, 11.525, 0.0], [0.0, 0.0, 8.463]], "fractional_positions": {"Al": "0.9969 0.0049 0.9699; 0.1597 0.2547 0.9699; 0.9994 0.1684 0.2243; 0.1656 0.4172 0.2230; 0.9987 0.0028 0.4699; 0.1637 0.2524 0.4699; 0.9994 0.1684 0.7156; 0.1657 0.4172 0.7168; 0.9973 0.4958 0.9699; 0.9963 0.6630 0.2270; 0.1628 0.9182 0.2300; 0.9993 0.4979 0.4699; 0.1652 0.7485 0.4699; 0.9964 0.6630 0.7128; 0.1628 0.9182 0.7099; 0.3303 0.1704 0.2308; 0.5010 0.4221 0.2271; 0.3328 0.0005 0.4699; 0.5009 0.2529 0.4699; 0.3303 0.1704 0.7090; 0.5011 0.4221 0.7128; 0.3320 0.4995 0.9699; 0.5033 0.7405 0.9699; 0.3348 0.6644 0.2272; 0.5000 0.9118 0.2317; 0.3315 0.4992 0.4699; 0.5010 0.7458 0.4699; 0.3347 0.6644 0.7126; 0.5000 0.9119 0.7081; 0.8386 0.2537 0.9699; 0.6701 0.1679 0.2307; 0.8333 0.4166 0.2229; 0.6682 0.9984 0.4699; 0.8351 0.2519 0.4699; 0.6701 0.1678 0.7091; 0.8333 0.4166 0.7170; 0.6709 0.5036 0.9699; 0.8331 0.7464 0.9699; 0.6681 0.6662 0.2237; 0.8375 0.9141 0.2282; 0.6692 0.5010 0.4699; 0.8332 0.7484 0.4699; 0.6681 0.6662 0.7161; 0.8375 0.9141 0.7116", "In": "0.1629 0.7460 0.9699; 0.3333 0.0016 0.9699; 0.5025 0.2580 0.9699; 0.6721 0.9950 0.9699", "N": "0.9982 0.0033 0.2255; 0.1637 0.2521 0.2237; 0.9996 0.1684 0.4703; 0.1657 0.4174 0.4703; 0.9983 0.0032 0.7150; 0.1638 0.2521 0.7168; 0.9988 0.1691 0.9702; 0.1651 0.4188 0.9702; 0.9995 0.4978 0.2230; 0.1653 0.7487 0.2350; 0.9975 0.6633 0.4702; 0.1633 0.9174 0.4701; 0.9995 0.4979 0.7175; 0.1653 0.7487 0.7054; 0.9839 0.6548 0.9703; 0.1511 0.9232 0.9704; 0.3337 0.0008 0.2365; 0.5010 0.2525 0.2359; 0.3306 0.1701 0.4701; 0.5012 0.4215 0.4702; 0.3337 0.0008 0.7038; 0.5010 0.2525 0.7044; 0.3193 0.1784 0.9704; 0.5021 0.4365 0.9704; 0.3314 0.4987 0.2238; 0.5009 0.7459 0.2259; 0.3336 0.6646 0.4702; 0.5001 0.9126 0.4701; 0.3315 0.4987 0.7167; 0.5009 0.7460 0.7146; 0.3447 0.6588 0.9703; 0.4998 0.8985 0.9704; 0.6677 0.9986 0.2356; 0.8349 0.2517 0.2244; 0.6695 0.1676 0.4701; 0.8331 0.4170 0.4703; 0.6677 0.9986 0.7047; 0.8349 0.2517 0.7161; 0.6821 0.1726 0.9705; 0.8328 0.4163 0.9702; 0.6693 0.5008 0.2224; 0.8332 0.7489 0.2247; 0.6682 0.6657 0.4703; 0.8364 0.9144 0.4702; 0.6692 0.5008 0.7181; 0.8332 0.7490 0.7158; 0.6698 0.6668 0.9702; 0.8514 0.9062 0.9703"}}, "run_times": ["one route's r²SCAN+rVV10 relaxations and elastic bands in our DFT code, with starts and steps from PET-MAD (96 atoms): 1,228 s on 8 vCPUs (Intel Xeon).", "a search for paths with PET-MAD, and its r²SCAN+rVV10 saddles in our DFT code, 2 runs (96 atoms): 2,765 to 3,615 s each on 16 vCPUs (Intel Xeon).", "r²SCAN+rVV10 single points in our DFT code, with a search for lower electronic states and Bader charges (96 atoms): 486 s on 8 vCPUs (AMD EPYC).", "the phases, bands and saddle relaxed again in r²SCAN, in our DFT code, with steps from PET-MAD (96 atoms): 332 s on 8 vCPUs (Intel Xeon).", "r²SCAN single points in our DFT code, with a search for lower electronic states (96 atoms): 431 s on 8 vCPUs (Intel Xeon).", "the phases, bands and saddle relaxed again in PBEsol, in our DFT code, with steps from PET-MAD (96 atoms): 497 s on 8 vCPUs (Intel Xeon).", "PBEsol single points in our DFT code, with a search for lower electronic states (96 atoms): 106 s on 8 vCPUs (Intel Xeon).", "the phases, bands and saddle relaxed again in LDA, in our DFT code, with steps from PET-MAD (96 atoms): 333 s on 8 vCPUs (Intel Xeon).", "LDA single points in our DFT code, with a search for lower electronic states (96 atoms): 48 s on 8 vCPUs (AMD EPYC).", "HSE06 single points in our DFT code, with a search for lower electronic states (96 atoms): 1,434 s on 16 vCPUs (Intel Xeon).", "r²SCAN+rVV10 single points in our DFT code, with a search for lower electronic states and Berry phases (96 atoms): 189 s on 8 vCPUs (Intel Xeon).", "r²SCAN single points in our DFT code, with a search for lower electronic states and Berry phases (96 atoms): 159 s on 8 vCPUs (Intel Xeon).", "PBEsol single points in our DFT code, with a search for lower electronic states and Berry phases (96 atoms): 154 s on 8 vCPUs (Intel Xeon).", "LDA single points in our DFT code, with a search for lower electronic states and Berry phases (96 atoms): 81 s on 8 vCPUs (Intel Xeon)."]}